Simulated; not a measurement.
{"material": "Pmmn Ag₃Sn(100) on P2₁3 CoSi(111)", "family": "joints between two conductors", "design": {"substrate": "CoSi", "film": "Ag3Sn", "fit": 1}, "method": "One abrupt interface between two stoichiometric slabs in vacuum, at 0 K, with the film strained to the substrate. Indices are on the axes of each space group's standard setting. Each crystal was relaxed beforehand in r²SCAN+rVV10 in VASP. The learned potential PET-MAD ranked its faces and endings, and with D3 chose the arrangement, and but for magnetic metals and some other magnets set the film's thinning and inner displacements and each slab's far face, which DFT holds as they are. r²SCAN+rVV10 in our DFT code (PAW, 480 eV, dipole correction) relaxed up to 6 Å on each side of the interface, and the same atoms of each slab alone, for up to three pairs of endings. The values are those of the pair with the highest work of separation less the cost of its two cuts, which is the potential's less what the bare slabs gain in DFT.", "check_against_measurements": {"summary": "The works were compared with published values for 30 pairs. The 6 pairs of solid elements, whose values rest on estimated surface energies, were 0.27 J/m² off (root mean square), but the 24 of a metal on a carbide, nitride or boride, mostly measured as liquid drops and then raised by 28% (the median by which the solid metals' calculated surface energies exceed their liquids' measured surface tensions), were 1.3 J/m² too high on average, and their differences hardly beat predicting none (1.15 against 1.26 J/m²). The work functions of 41 faces, nearly all of elements, were 0.31 eV off, and 0.11 eV too low on average. Works between other compounds, and the distance, are unchecked. About a fifth of the library was added after this comparison: most of its magnets, ordered alloys and semimetals, every crystal of over 24 atoms, and those with Pr, Nd or a noble gas.", "properties": {"work of separation": {"bar": "missed, with an error in a change of 1.18 J/m², against a bar of 0.45 and 1.44 for predicting no change", "least_change_taken_as_resolved": "1.45 J/m²"}, "contact potential": {"bar": "missed, with an error in a change of 0.41 eV, against a bar of 0.30 and 0.82 for predicting no change", "least_change_taken_as_resolved": "0.45 eV"}}}, "warnings": ["Nothing tests how far the two crystals would react in time, or whether this interface could be grown. Other faces, endings or oxygen contents can give very different values."], "substrate": {"formula": "CoSi", "space_group": "P2_13", "lattice_lengths_A": [4.376, 4.376, 4.376], "face": "(111)", "cells_in_the_ending": 1, "outer_planes_before_relaxing": "Si, Co₃ at 0.8 Å, Si₃ at 1.6 Å, CoSi at 2.4 Å", "on_the_relaxed_bare_face": "each element's outermost atom lies at a depth of 0.0 Å for Si and 0.9 Å for Co", "bare_work_function_eV": 5.12}, "film": {"formula": "Ag3Sn", "space_group": "Pmmn", "lattice_lengths_A": [4.764, 6.022, 5.165], "face": "(100)", "cells_in_the_ending": 1, "outer_planes_before_relaxing": "Ag₃Sn, Ag₃Sn at 2.4 Å", "on_the_relaxed_bare_face": "each element's outermost atom lies at a depth of 0.0 Å for Sn and 0.2 Å for Ag", "note": "The lattice lengths are the unstrained crystal's, and the bare levels the strained film's.", "bare_work_function_eV": 4.46}, "fit": "2 cells of Ag₃Sn(100) on 2 of CoSi(111), with [010] along [10-1], in 66.3 Å² and 120 atoms; the film is strained by +3.8% and +2.8% in the plane and −3.0% along its normal", "values": {"work_of_separation_J_per_m2": 2.55, "shortest_distance_across_A": 2.48, "contact_potential_eV": -0.65}, "standard_errors": {}, "definitions": {"work_of_separation_J_per_m2": "The energy to part the interface into two relaxed slabs, with the film still strained.", "shortest_distance_across_A": "The shortest distance between an atom of the substrate and one of the film.", "contact_potential_eV": "The film's work function less the substrate's, on the bare faces that join."}, "search": ["the learned potential PET-MAD, with D3's dispersion, relaxed 32 placings of 2 pairs of endings, and has a work of separation of 2.73 J/m² for this one", "CoSi ends, before relaxing and in one cell of its face, in Si, Co₃ at 0.8 Å, Si₃ at 1.6 Å, CoSi at 2.4 Å", "Ag₃Sn ends, before relaxing and in one cell of its face, in Ag₃Sn, Ag₃Sn at 2.4 Å"], "other_endings": ["in the same DFT with CoSi ending in Co₃, Si₃ at 0.8 Å, CoSi at 1.6 Å, Co₃ at 2.5 Å, which ranks 0.10 J/m² behind: contact potential −0.46 eV and work of separation 2.57 J/m², with a bare work function of 4.93 eV for CoSi and Sn–Co nearest across (its joined cell's furthest atom, of Ag, moved 0.29 Å)"], "bonding": "shortest distance across 2.48 Å (Ag–Si, the film's atom first); contacts within 1.17 times their covalent radii and 0.7 Å of both atoms' shortest: Ag–Si 9.0 per nm² at 2.48–2.99 Å, Sn–Co 6.0 per nm² at 2.57–2.65 Å, Ag–Co 12.1 per nm² at 2.69–2.82 Å, Sn–Si 1.5 per nm² at 2.72 Å", "structure": {"cell_A": [[6.188, 0.0, 0.0], [0.0, 10.719, 0.0], [0.0, 0.0, 38.4]], "symbols": "Co Si Si Si Co Co Co Si Co Si Si Si Co Co Co Si Co Si Si Si Co Co Co Si Co Si Si Si Co Co Co Si Co Si Si Si Co Co Co Si Co Si Si Si Co Co Co Si Co Si Si Si Co Co Co Si Co Si Si Si Co Co Co Si Co Si Si Si Co Co Co Si Co Si Si Si Co Co Co Si Ag Ag Ag Sn Ag Ag Ag Sn Ag Ag Ag Sn Ag Ag Ag Sn Ag Ag Ag Sn Ag Ag Ag Sn Ag Ag Ag Sn Ag Ag Ag Sn Ag Ag Ag Sn Ag Ag Ag Sn", "substrate_atoms": 80, "positions_from_the_learned_potential_A": [[3.1, 1.79, 7.66], [5.57, 5.09, 8.17], [5.19, 2.28, 8.17], [1.62, 3.35, 8.17], [3.78, 3.97, 8.98], [0.86, 1.29, 8.98], [4.64, 0.1, 8.98], [3.09, 1.79, 9.79], [0.0, 3.57, 10.02], [5.6, 1.45, 10.69], [2.13, 4.13, 10.69], [4.64, 5.14, 10.69], [3.74, 0.38, 11.49], [3.99, 3.05, 11.49], [1.55, 1.93, 11.49], [6.19, 3.57, 12.28], [0.0, 10.72, 12.54], [2.51, 3.24, 13.23], [2.13, 0.56, 13.23], [4.64, 1.56, 13.23], [0.64, 2.16, 13.99], [0.9, 4.84, 13.99], [4.64, 3.72, 13.99], [0.0, 0.0, 14.81], [3.09, 1.78, 15.04], [5.61, 5.04, 15.75], [5.21, 2.33, 15.75], [1.56, 3.35, 15.75], [3.75, 3.96, 16.49], [0.88, 1.27, 16.51], [4.65, 0.13, 16.49], [3.07, 1.78, 17.33], [6.19, 3.58, 17.47], [5.58, 1.46, 18.31], [2.12, 4.14, 18.35], [4.62, 5.14, 18.31], [3.74, 0.33, 18.93], [4.0, 3.08, 18.93], [1.49, 1.94, 18.99], [6.13, 3.59, 19.68], [0.0, 7.15, 7.66], [2.48, 10.45, 8.17], [2.09, 7.64, 8.17], [4.72, 8.71, 8.17], [0.69, 9.33, 8.98], [3.96, 6.65, 8.98], [1.54, 5.46, 8.98], [0.0, 7.15, 9.79], [3.09, 8.93, 10.02], [2.51, 6.81, 10.69], [5.23, 9.49, 10.69], [1.55, 10.5, 10.69], [0.65, 5.73, 11.49], [0.9, 8.41, 11.49], [4.64, 7.29, 11.49], [3.09, 8.93, 12.28], [3.1, 5.36, 12.54], [5.61, 8.6, 13.23], [5.22, 5.92, 13.23], [1.55, 6.92, 13.23], [3.74, 7.52, 13.99], [4.0, 10.2, 13.99], [1.55, 9.08, 13.99], [3.09, 5.36, 14.81], [0.0, 7.15, 15.04], [2.51, 10.39, 15.75], [2.12, 7.7, 15.75], [4.66, 8.7, 15.75], [0.66, 9.32, 16.5], [3.98, 6.63, 16.5], [1.55, 5.49, 16.5], [0.01, 7.15, 17.31], [3.1, 8.92, 17.47], [2.53, 6.81, 18.34], [5.24, 9.5, 18.33], [1.55, 10.49, 18.35], [0.64, 5.72, 18.97], [0.92, 8.42, 18.98], [4.64, 7.3, 18.97], [3.13, 8.94, 19.69], [3.21, 1.75, 30.47], [4.81, 4.33, 30.47], [1.62, 4.34, 30.47], [0.12, 1.71, 30.74], [0.12, 5.27, 28.21], [4.82, 2.56, 28.22], [1.61, 2.55, 28.22], [3.21, 5.22, 28.23], [3.22, 1.71, 25.91], [4.76, 4.33, 25.91], [1.67, 4.33, 25.91], [0.12, 1.68, 25.91], [0.08, 5.21, 23.55], [4.85, 2.54, 23.57], [1.78, 2.68, 23.58], [3.2, 5.28, 23.65], [3.31, 1.72, 21.17], [4.5, 4.32, 21.38], [1.71, 4.51, 21.24], [0.43, 1.53, 21.38], [3.21, 7.1, 30.47], [4.81, 9.69, 30.47], [1.62, 9.69, 30.47], [0.12, 7.07, 30.74], [0.12, 10.63, 28.21], [4.82, 7.92, 28.22], [1.61, 7.91, 28.22], [3.21, 10.58, 28.23], [3.22, 7.07, 25.91], [4.76, 9.69, 25.91], [1.67, 9.69, 25.91], [0.12, 7.04, 25.91], [0.09, 10.51, 23.68], [4.79, 7.99, 23.54], [1.64, 7.83, 23.62], [3.17, 10.64, 23.59], [3.26, 6.98, 21.32], [4.82, 9.97, 21.26], [1.51, 9.57, 21.43], [0.02, 7.07, 21.07]], "relaxed_positions_A": [[3.1, 1.79, 7.66], [5.57, 5.09, 8.17], [5.19, 2.28, 8.17], [1.62, 3.35, 8.17], [3.78, 3.97, 8.98], [0.86, 1.29, 8.98], [4.64, 0.1, 8.98], [3.09, 1.79, 9.79], [0.0, 3.57, 10.02], [5.6, 1.45, 10.69], [2.13, 4.13, 10.69], [4.64, 5.14, 10.69], [3.74, 0.38, 11.49], [3.99, 3.05, 11.49], [1.55, 1.93, 11.49], [6.19, 3.57, 12.28], [0.0, 10.72, 12.54], [2.51, 3.24, 13.23], [2.13, 0.56, 13.23], [4.64, 1.56, 13.23], [0.64, 2.16, 13.99], [0.9, 4.84, 13.99], [4.64, 3.72, 13.99], [0.01, 0.0, 14.82], [3.09, 1.79, 15.06], [5.61, 5.04, 15.75], [5.21, 2.33, 15.75], [1.56, 3.35, 15.75], [3.75, 3.95, 16.52], [0.89, 1.27, 16.53], [4.65, 0.14, 16.51], [3.08, 1.79, 17.35], [6.19, 3.58, 17.49], [5.59, 1.47, 18.32], [2.12, 4.12, 18.36], [4.64, 5.14, 18.33], [3.76, 0.35, 18.97], [3.99, 3.08, 18.99], [1.5, 1.94, 19.06], [6.13, 3.62, 19.72], [0.0, 7.15, 7.66], [2.48, 10.45, 8.17], [2.09, 7.64, 8.17], [4.72, 8.71, 8.17], [0.69, 9.33, 8.98], [3.96, 6.65, 8.98], [1.54, 5.46, 8.98], [0.0, 7.15, 9.79], [3.09, 8.93, 10.02], [2.51, 6.81, 10.69], [5.23, 9.49, 10.69], [1.55, 10.5, 10.69], [0.65, 5.73, 11.49], [0.9, 8.41, 11.49], [4.64, 7.29, 11.49], [3.09, 8.93, 12.28], [3.1, 5.36, 12.54], [5.61, 8.6, 13.23], [5.22, 5.92, 13.23], [1.55, 6.92, 13.23], [3.74, 7.52, 13.99], [4.0, 10.2, 13.99], [1.55, 9.08, 13.99], [3.09, 5.36, 14.82], [0.0, 7.15, 15.05], [2.51, 10.4, 15.76], [2.12, 7.7, 15.75], [4.66, 8.71, 15.75], [0.66, 9.32, 16.53], [3.99, 6.63, 16.52], [1.56, 5.5, 16.53], [0.01, 7.15, 17.33], [3.11, 8.93, 17.48], [2.54, 6.82, 18.35], [5.23, 9.49, 18.34], [1.57, 10.49, 18.36], [0.68, 5.73, 19.0], [0.92, 8.42, 19.01], [4.66, 7.28, 19.01], [3.13, 8.92, 19.72], [3.19, 1.76, 30.53], [4.79, 4.35, 30.53], [1.59, 4.35, 30.53], [0.09, 1.73, 30.8], [0.1, 5.29, 28.27], [4.79, 2.57, 28.28], [1.58, 2.57, 28.28], [3.19, 5.24, 28.29], [3.19, 1.72, 25.96], [4.73, 4.35, 25.96], [1.64, 4.34, 25.96], [0.09, 1.7, 25.96], [0.03, 5.22, 23.61], [4.83, 2.5, 23.64], [1.72, 2.69, 23.61], [3.17, 5.26, 23.71], [3.22, 1.71, 21.22], [4.51, 4.26, 21.47], [1.7, 4.51, 21.3], [0.31, 1.49, 21.38], [3.19, 7.12, 30.53], [4.79, 9.71, 30.53], [1.59, 9.71, 30.53], [0.09, 7.09, 30.8], [0.1, 10.65, 28.27], [4.79, 7.93, 28.28], [1.58, 7.93, 28.28], [3.19, 10.59, 28.29], [3.19, 7.08, 25.96], [4.73, 9.71, 25.96], [1.64, 9.7, 25.96], [0.09, 7.06, 25.96], [0.08, 10.53, 23.72], [4.81, 8.01, 23.6], [1.66, 7.83, 23.66], [3.12, 10.62, 23.65], [3.31, 6.96, 21.39], [4.75, 9.95, 21.36], [1.47, 9.56, 21.47], [0.05, 7.06, 21.11]], "largest_force_eV_per_A": 0.02}, "run_times": ["structure search with the learned potential PET-MAD and D3 (120 atoms): 258 s on 16 vCPUs (AMD EPYC).", "r²SCAN+rVV10 relaxation of a slab in our DFT code, 5 runs (40 to 120 atoms): 53 to 330 s each on 16 vCPUs (AMD EPYC).", "r²SCAN+rVV10 single point of a slab in our DFT code, 5 runs (40 to 120 atoms): 53 to 340 s each on 16 vCPUs (AMD EPYC)."]}